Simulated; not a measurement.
{"formula": "Ni2Pt", "space_group": "Pm", "property": "relaxed structure and formation energy", "method": {"name": "r²SCAN", "program": "dft", "known_error": "On magnetic metals in our tests, it missed measured formation enthalpies by 0.08 eV per atom and volumes by 2% on average. Its competing phases and elements may have used any of our builds. Put on one zero, their energies agreed within 0.13 meV per atom in nine of ten, but about one magnetic run in fifty ended in another state."}, "notes": ["A learned potential took the relaxation's first steps, and DFT finished it. No distortion of lower symmetry was looked for, except any that an order of spins or orbitals brings, so the crystal may be unstable against one.", "The values with spin–orbit coupling rest on a further run, with no atom moved and the spins started along c. All the others leave it out.", "The hull is built from a list of measured and predicted phases of these elements, in the same method. Most of those were relaxed by a learned potential and then loosely by DFT, which in a few left the potential's cell as it was.", "In our tests the cohesive energies of 22 transition metals missed by 0.4 eV per atom on average, and a compound carries its elements' errors in proportion.", "The states at the Fermi level are averaged over about 0.1 eV.", "A label such as Ni1 counts that element's sites, in the structure's order.", "The formation energy is relative to ferromagnetic fcc Ni and fcc Pt.", "r²SCAN can give a metal moments that are too large, or that the real one lacks, and can choose the wrong order."], "values": {"formation_energy_eV_per_atom": -0.079, "energy_above_hull_meV_per_atom": 25, "cohesive_energy_eV_per_atom": 5.07, "band_gap_eV": 0.0, "states_at_fermi_level_per_eV_per_atom": 1.11, "unenhanced_sommerfeld_coefficient_mJ_per_K2_per_mol_of_atoms": 2.61, "density_g_per_cm3": 14.04, "volume_Å3_per_atom": 12.32, "magnetic_order": "ferromagnetic", "kind_of_order_is_decided_in_this_method": true, "net_moment_μB_per_formula_unit": 2.0, "formation_energy_with_spin_orbit_eV_per_atom": -0.075, "band_gap_with_spin_orbit_eV": 0.0, "states_at_fermi_level_with_spin_orbit_per_eV_per_atom": 1.13, "dimensions_of_bonding": 3, "is_polar": true, "nearest_neighbours_Å": {"Ni–Ni": 2.47, "Ni–Pt": 2.52}, "neighbours": {"Ni1": "7 Pt at 2.56 to 2.69 Å and 5 Ni at 2.57 to 2.67 Å [cuboctahedron]", "Ni2": "9 Ni at 2.47 to 2.63 Å and 3 Pt at 2.54 Å [cuboctahedron]", "Ni3": "7 Ni at 2.47 to 2.71 Å and 5 Pt (2 at 2.62, 2 at 2.63 and 1 at 2.71 Å) [cuboctahedron]", "Ni4": "5 Pt (1 at 2.52, 2 at 2.59 and 2 at 2.60 Å) and 7 Ni at 2.56 to 2.62 Å [cuboctahedron]", "Ni5": "6 Ni at 2.54 to 2.71 Å and 6 Pt (2 at 2.58, 2 at 2.60 and 2 at 2.64 Å) [cuboctahedron]", "Ni6 and Ni7": "8 Ni at 2.50 to 2.63 Å and 4 Pt at 2.52 to 2.67 Å [cuboctahedron]", "Ni8": "4 Pt (2 at 2.53, 1 at 2.54 and 1 at 2.59 Å) and 8 Ni at 2.54 to 2.63 Å [cuboctahedron]", "Pt1, Pt2 and Pt3": "10 Ni at 2.52 to 2.71 Å and 2 Pt at 2.63 to 2.68 Å [cuboctahedron]", "Pt4": "8 Ni at 2.58 to 2.67 Å and 4 Pt (1 at 2.63, 2 at 2.67 and 1 at 2.68 Å) [cuboctahedron]"}, "lowest_mixture_of_other_formulas": [{"formula": "Ni3Pt", "space_group": "Pm-3m", "share_of_atoms": 0.667, "formation_energy_eV_per_atom": -0.09, "structure_is_from": "the Materials Project"}, {"formula": "NiPt", "space_group": "P4/mmm", "share_of_atoms": 0.333, "formation_energy_eV_per_atom": -0.132, "structure_is_from": "the Materials Project"}], "energy_above_that_mixture_meV_per_atom": 25}, "structure": {"cell": {"a": 5.806, "b": 3.64, "c": 7.392, "beta": 108.8}, "sites": [["Ni", "1a", 0, 0, 0], ["Ni", "1a", 0.0081, 0, 0.51], ["Ni", "1a", 0.3212, 0, 0.8287], ["Ni", "1a", 0.3342, 0, 0.3381], ["Ni", "1a", 0.6669, 0, 0.1784], ["Ni", "1b", 0.0046, 0.5, 0.744], ["Ni", "1b", 0.3299, 0.5, 0.5889], ["Ni", "1b", 0.6621, 0.5, 0.4171], ["Pt", "1a", 0.6673, 0, 0.6559], ["Pt", "1b", 0.0007, 0.5, 0.268], ["Pt", "1b", 0.3283, 0.5, 0.0848], ["Pt", "1b", 0.6678, 0.5, 0.9196]], "relaxed_in": "r²SCAN", "before_relaxation": {"source": "a calculated one from the Alexandria database", "space_group": "Pm", "cell": {"a": 5.861, "b": 3.67, "c": 7.452, "beta": 108.65}, "sites": [["Ni", "1a", 0, 0, 0], ["Ni", "1a", 0.0073, 0, 0.509], ["Ni", "1a", 0.323, 0, 0.8287], ["Ni", "1a", 0.3351, 0, 0.3386], ["Ni", "1a", 0.6669, 0, 0.1771], ["Ni", "1b", 0.0059, 0.5, 0.745], ["Ni", "1b", 0.3296, 0.5, 0.5873], ["Ni", "1b", 0.6634, 0.5, 0.4174], ["Pt", "1a", 0.6676, 0, 0.6567], ["Pt", "1b", 0.0007, 0.5, 0.2664], ["Pt", "1b", 0.3293, 0.5, 0.0852], ["Pt", "1b", 0.6676, 0.5, 0.9188]]}}, "notes_on_the_results": {"notes": ["Another structure of this formula, one from Alexandria in space group Cmcm, lies 18 meV per atom below the crystal. That structure has a formation energy of −0.097 eV per atom and 12.3 Å³ per atom, and is listed with 6 atoms in its primitive cell. On its own mesh of k-points, that structure's gap is zero in r²SCAN."]}, "run_times": {"relaxation_and_ground_state": ["The learned potential PET-OMat, first guess at the structure, which DFT may not use (12 atoms): 8 s on 4 vCPUs (AMD EPYC).", "r²SCAN single point, 2 runs (12 atoms): 28 s (288 k-points, light settings) and 70 s (60 k-points, spin-polarised) on 4 vCPUs (Intel Xeon).", "r²SCAN single point, 13 runs (12 atoms): from 14 s (288 k-points, spin-polarised, light settings) to 2.0 min (616 k-points, spin-polarised) on 16 vCPUs, summing to 9.4 min.", "r²SCAN relaxation, 3 runs (12 atoms): from 36 s (240 k-points, 5 steps) to 2.7 min (616 k-points, spin-polarised, 4 steps) on 16 vCPUs (Intel Xeon), summing to 4.4 min.", "r²SCAN single point (12 atoms, 288 k-points, spin-polarised, light settings): 8.4 min on 16 vCPUs (Intel Xeon).", "r²SCAN single point with band energies, 2 runs (12 atoms, 616 k-points, spin-polarised): 49 s (bands at 211 k-points) and 62 s (bands at 210 k-points) on 16 vCPUs (AMD EPYC).", "r²SCAN single point with density of states (12 atoms, 120 k-points, 960-point k-mesh for the density of states, spin-polarised): 2.2 min on 16 vCPUs (Intel Xeon).", "r²SCAN+SOC single point with density of states (12 atoms, 120 k-points, 960-point k-mesh for the density of states): 5.7 min on 16 vCPUs (Intel Xeon).", "Together these used 8.7 vCPU-hours."]}}